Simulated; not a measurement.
{"formula": "Ca2IrSi", "space_group": "Amm2", "property": "relaxed structure and formation energy", "method": {"name": "r²SCAN", "program": "our DFT code", "known_error": "On alloys and other crystals with few anions or none in our tests, it missed measured formation enthalpies by 0.05 eV per atom and volumes by 1.5% on average. Its competing phases and elements may have used any of our builds. Put on one zero, their energies agreed within 0.13 meV per atom in nine of ten, but about one magnetic run in fifty ended in another state."}, "notes": ["A learned potential took the relaxation's first steps, and DFT finished it. No distortion of lower symmetry was looked for, except any that an order of spins or orbitals brings, so the crystal may be unstable against one.", "The values with spin–orbit coupling rest on a further run, with no atom moved. All the others leave it out. In our tests on six compounds, our DFT code and VASP differed by 0.01 eV per atom on average in the coupling's effect on the formation energy.", "The hull is built from a list of measured and predicted phases of these elements, in the same method. Most of those were relaxed by a learned potential and then loosely by DFT, which in a few left the potential's cell as it was.", "In our tests the cohesive energies of 22 transition metals missed by 0.4 eV per atom on average, and a compound carries its elements' errors in proportion.", "The states at the Fermi level are averaged over about 0.1 eV.", "A label such as Ca1 counts that element's sites, in the structure's order.", "The formation energy is relative to fcc Ca, fcc Ir and diamond Si."], "caution": "Some of these results are doubtful; see the notes after them.", "structure": {"cell": {"a": 4.137, "b": 4.558, "c": 10.235}, "sites": [["Ca", "2a", 0, 0, 0], ["Ca", "2b", 0.5, 0, 0.29], ["Ir", "2a", 0, 0, 0.6955], ["Si", "2b", 0.5, 0, 0.5972]], "relaxed_in": "r²SCAN", "before_relaxation": {"source": "a calculated one from the Alexandria database", "space_group": "Amm2", "cell": {"a": 4.065, "b": 4.582, "c": 10.419}, "sites": [["Ca", "2a", 0, 0, 0], ["Ca", "2b", 0.5, 0, 0.2885], ["Ir", "2a", 0, 0, 0.7004], ["Si", "2b", 0.5, 0, 0.593]]}}, "values": {"formation_energy_eV_per_atom": -0.641, "energy_above_hull_meV_per_atom": 79, "cohesive_energy_eV_per_atom": 4.63, "band_gap_eV": 0.0, "states_at_fermi_level_per_eV_per_atom": 0.44, "unenhanced_sommerfeld_coefficient_mJ_per_K2_per_mol_of_atoms": 1.03, "density_g_per_cm3": 5.17, "volume_Å3_per_atom": 24.12, "magnetic_order": "none", "formation_energy_with_spin_orbit_eV_per_atom": -0.626, "band_gap_with_spin_orbit_eV": 0.0, "states_at_fermi_level_with_spin_orbit_per_eV_per_atom": 0.44, "dimensions_of_bonding": 3, "is_polar": true, "nearest_neighbours_Å": {"Ir–Si": 2.3, "Ca–Si": 3.02, "Ca–Ir": 3.03}, "neighbours": {"Ca1": "3 Ir (2 at 3.03 and 1 at 3.12 Å), 4 Si at 3.23 Å and 6 Ca (2 at 3.62 and 4 at 3.75 Å)", "Ca2": "3 Si (2 at 3.02 and 1 at 3.14 Å), 4 Ir at 3.23 Å and 6 Ca (2 at 3.62 and 4 at 3.75 Å)", "Ir": "2 Si at 2.30 Å (128° apart) and 7 Ca (2 at 3.03, 1 at 3.12 and 4 at 3.23 Å)", "Si": "2 Ir at 2.30 Å (128° apart) and 7 Ca (2 at 3.02, 1 at 3.14 and 4 at 3.23 Å)"}, "lowest_mixture_of_other_formulas": [{"formula": "Ca3Ir2Si2", "space_group": "Pbcm", "share_of_atoms": 0.795, "formation_energy_eV_per_atom": -0.819, "structure_is_from": "Alexandria"}, {"formula": "Ca5Ir", "space_group": "Pnma", "share_of_atoms": 0.136, "formation_energy_eV_per_atom": -0.237, "structure_is_from": "the Materials Project"}, {"formula": "Ca2Si", "space_group": "Pnma", "share_of_atoms": 0.068, "formation_energy_eV_per_atom": -0.544, "structure_is_from": "the Materials Project"}], "energy_above_that_mixture_meV_per_atom": 79}, "notes_on_the_results": {"notes": ["Another structure of this formula, one from Alexandria in space group R3m, lies 35 meV per atom below the crystal. That structure has a formation energy of −0.676 eV per atom and 28.0 Å³ per atom, and is listed with 4 atoms in its primitive cell. On its own mesh of k-points, that structure's gap is zero in r²SCAN.", "No lower state came from starting with parallel or opposed spins."]}, "run_times": {"relaxation_and_ground_state": ["The learned potential PET-MAD, first guess at the structure, which DFT may not use (4 atoms): 19 s on 4 vCPUs (AMD EPYC).", "Our DFT code, r²SCAN single point, 8 runs: from 11 s (4 atoms, 90 k-points, spin-polarised) to 29 s (8 atoms, 168 k-points, spin-polarised, light settings) on 4 vCPUs (Intel Xeon), summing to 2.5 min.", "Our DFT code, r²SCAN single point (8 atoms, 192 k-points, spin-polarised, light settings): 7 s on 16 vCPUs (Intel Xeon).", "Our DFT code, r²SCAN relaxation (4 atoms, 432 k-points, 10 steps): 52 s on 4 vCPUs (Intel Xeon).", "Our DFT code, r²SCAN relaxation (4 atoms, 2,160 k-points, 6 steps): 16 s on 16 vCPUs (Intel Xeon).", "Our DFT code, r²SCAN single point with band energies (4 atoms, 480 k-points, bands at 347 k-points): 27 s on 4 vCPUs (Intel Xeon).", "Our DFT code, r²SCAN single point with density of states (4 atoms, 1,890 k-points): 16 s on 16 vCPUs (Intel Xeon).", "Our DFT code, r²SCAN+SOC single point with density of states (4 atoms, 1,890 k-points): 49 s on 16 vCPUs (Intel Xeon).", "Together these used 40 vCPU-minutes."]}}